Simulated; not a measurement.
{"formula": "SrLaSbTe", "space_group": "R3m", "property": "electronic permittivity and Born charges", "method": {"name": "HSE06 perturbation theory, with the ions held, on the structure from r²SCAN+rVV10", "program": "dft", "known_error": "In our tests of HSE06 on 19 crystals without moments, the electronic permittivity was typically 2% from the measured one, and at worst 35% too low."}, "notes": ["The indices and the reflectance, at normal incidence, hold well below the gap and above the vibrations, and the polarisability is by Clausius and Mossotti's relation. A single permittivity is a mean over directions, and the single index and the reflectance follow from the mean electronic permittivity. The principal indices are listed lowest first, and the birefringence is their spread.", "Tensors have x along a and y in the plane of a and b, and a Born tensor is that of the atom at its site's listed position, with a row for each direction of the field.", "The structure's stability wasn't tested in HSE06.", "The values leave out spin–orbit coupling.", "The remaining notes are on the crystal's structure and ground state.", "Without spin–orbit coupling, a narrow gap in r²SCAN+rVV10 of a compound of Sb, Te, Hg or Tl can be too wide as well as too narrow.", "With spin–orbit coupling a gap in r²SCAN+rVV10 is usually too narrow, so it needn't be nearer the real one than the gap without."], "caution": "Some of these results are doubtful; see the notes after them.", "values": {"electronic_permittivity": 8.81, "refractive_index": 2.97, "principal_refractive_indices": [2.828, 3.035, 3.035], "birefringence": 0.208, "reflectance_below_the_gap": 0.246, "electronic_polarisability_Å3_per_formula_unit": 25.0, "electronic_permittivity_tensor": [[9.21, 0, 0], [0, 9.21, 0], [0, 0, 8.0]], "born_charges_e": [{"site": "Sr", "mean": 2.52, "tensor": [[2.26, 0, 0], [0, 2.26, 0], [0, 0, 3.03]]}, {"site": "La", "mean": 3.86, "tensor": [[4.43, 0, 0], [0, 4.43, 0], [0, 0, 2.72]]}, {"site": "Sb", "mean": -3.53, "tensor": [[-3.83, 0, 0], [0, -3.83, 0], [0, 0, -2.93]]}, {"site": "Te", "mean": -2.85, "tensor": [[-2.86, 0, 0], [0, -2.86, 0], [0, 0, -2.82]]}]}, "structure": {"cell": {"a": 4.674, "c": 22.954}, "sites": [["Sr", "3a", 0, 0, 0], ["La", "3a", 0, 0, 0.4928], ["Sb", "3a", 0, 0, 0.7514], ["Te", "3a", 0, 0, 0.2448]], "relaxed_in": "r²SCAN+rVV10", "starting_structure": "a calculated one from the Alexandria database"}, "ground_state": {"method": "r²SCAN+rVV10", "program": "dft", "energy_above_hull_meV_per_atom": 66, "magnetic_order": "none"}, "notes_on_the_results": {"notes": ["Those differ slightly, which adds to the error of any difference between the runs, and can by itself fail a check.", "The field's first k-mesh was too coarse, so HSE06's response is from a finer one.", "Where the gap without exact exchange is narrow or closed, as it is here, HSE06's electronic permittivity can be far off."]}, "run_times": {"this_property": ["HSE06 single point (4 atoms, 64 k-points): 7 s on 16 vCPUs (AMD EPYC).", "HSE06 DFPT permittivity and Born charges with their ground state (4 atoms, 64 k-points): 4.1 min on 16 vCPUs (AMD EPYC).", "r²SCAN DFPT permittivity and Born charges with their ground state (4 atoms, 64 k-points): 36 s on 4 vCPUs (AMD EPYC).", "r²SCAN DFPT permittivity and Born charges with their ground state (4 atoms, 196 k-points, further k-points of its own for the field's response): 37 s on 4 vCPUs (AMD EPYC).", "HSE06 DFPT permittivity and Born charges with their ground state (4 atoms, 256 k-points, further k-points of its own for the field's response): 3.8 min on 32 vCPUs (Intel Xeon).", "Together these used 3.2 vCPU-hours."]}}